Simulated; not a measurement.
{"material": "amorphous Si₅₂Al₄₈ oxynitride with 16% N", "nominal_atomic_percent": {"Al": 18.25, "N": 9.92, "O": 52.06, "Si": 19.77}, "how_its_cells_were_made": "The learned potential PET-MAD-S 1.6 cooled 6 melts of about 101 atoms (starting temperature 4100 to 4300 K) at 90 to 95 K/ps, with its pressure corrected to DFT's, to 45% of their starting temperature, and then to 300 K in a few ps. VASP, in r²SCAN+rVV10 without spin, then relaxed each glass's atoms and volume at 0 K. Springs kept the hot anions from pairing. So fast a quench leaves more disorder than a real glass has, and the composition may really crystallise or unmix.", "cell": "Number 6 of 6. One cell's values scatter about the glass's.", "atoms_in_the_cell": {"Al": 18, "N": 10, "O": 52, "Si": 20}, "structure": {"method": "A learned potential's quench, last relaxed in r²SCAN+rVV10 by our DFT code.", "cubic_cell_side_angstrom": 10.79, "positions_angstrom": {"Al": [[6.34, 4.14, 1.58], [3.57, 1.36, 10.59], [4.88, 5.29, 9.54], [1.75, 6.95, 7.31], [9.39, 3.44, 0.33], [7.43, 9.17, 0.73], [8.06, 5.06, 9.63], [7.75, 6.22, 1.83], [9.75, 8.75, 2.14], [6.73, 7.64, 8.75], [9.46, 7.08, 7.54], [6.65, 5.32, 4.53], [0.25, 4.5, 8.56], [4.93, 6.99, 0.78], [8.78, 0.76, 0.54], [3.38, 5.07, 4.91], [6.26, 3.85, 7.22], [6.0, 0.84, 8.1]], "N": [[9.48, 8.91, 7.84], [5.62, 7.76, 7.23], [1.84, 1.34, 9.9], [4.37, 0.79, 4.86], [7.28, 4.18, 5.79], [9.81, 0.08, 9.89], [8.04, 4.75, 0.78], [4.33, 0.23, 1.02], [5.04, 5.1, 7.76], [1.78, 4.44, 9.56]], "O": [[5.46, 2.2, 6.99], [7.08, 3.7, 8.8], [2.81, 2.2, 6.76], [10.58, 0.75, 3.28], [4.97, 10.32, 7.76], [8.07, 2.25, 10.42], [0.69, 1.75, 5.35], [0.53, 3.36, 3.07], [9.21, 2.13, 1.69], [6.27, 9.83, 5.43], [10.55, 5.66, 4.07], [3.77, 9.1, 5.77], [9.09, 2.87, 4.16], [1.46, 9.48, 10.09], [0.3, 3.1, 0.48], [10.32, 10.22, 5.6], [9.63, 4.38, 9.54], [1.26, 6.87, 0.15], [1.02, 8.31, 6.59], [8.81, 10.08, 1.59], [3.23, 8.37, 0.95], [7.56, 8.97, 9.67], [3.1, 6.3, 6.28], [0.34, 3.15, 7.52], [9.69, 8.13, 3.73], [8.96, 6.76, 5.93], [5.39, 1.68, 9.59], [6.96, 0.12, 0.45], [0.79, 10.65, 7.86], [5.86, 6.78, 10.02], [7.03, 1.55, 4.91], [5.63, 4.1, 10.63], [0.19, 6.11, 7.77], [6.25, 0.18, 2.93], [5.91, 5.94, 1.88], [5.12, 6.02, 5.08], [2.4, 5.35, 3.48], [0.63, 8.83, 1.72], [2.67, 6.91, 8.77], [7.96, 6.19, 3.63], [8.1, 6.48, 8.58], [7.64, 0.31, 8.16], [1.87, 10.4, 4.4], [3.17, 2.91, 0.5], [6.12, 2.36, 1.25], [3.97, 9.41, 3.23], [5.65, 8.61, 1.27], [4.24, 3.55, 5.07], [1.58, 4.17, 5.43], [6.69, 3.87, 3.36], [8.39, 7.72, 1.29], [3.72, 5.86, 0.04]], "Si": [[6.02, 0.37, 4.53], [3.42, 10.15, 4.58], [4.76, 6.39, 6.72], [9.37, 6.74, 4.41], [4.17, 2.18, 5.89], [5.88, 0.78, 1.47], [0.03, 9.52, 6.98], [5.19, 9.26, 6.57], [0.74, 0.08, 9.49], [4.24, 9.47, 1.65], [2.26, 5.97, 10.04], [7.56, 3.04, 4.6], [6.52, 2.76, 10.15], [0.47, 0.33, 4.68], [1.34, 2.79, 6.36], [8.69, 10.05, 8.84], [1.0, 4.66, 3.91], [1.57, 8.43, 0.51], [1.72, 2.98, 10.53], [10.1, 2.28, 3.05]]}}, "density": {"method": "The volume that VASP's r²SCAN+rVV10 gave after the learned potential's quench.", "known_error": "It was 4% from the measured density (root mean square) in 45 oxide glasses and dense films.", "g_per_cm3": 2.67}, "thermal_conductivity": {"method": "Calculated by the harmonic theory of Allen and Feldman, in r²SCAN+rVV10 without spin, by our plane-wave PAW DFT code. That relaxed the cell's atoms again at its volume, to 0.003 eV/Å, and found its force constants by perturbation theory, at 500 eV and Γ. They were interpolated to 4×4×4 wavevectors, with the long-ranged forces of the Born charges. A mode's diffusivity sums its couplings to the others by the heat flux, and we gave that sum's delta function a Gaussian's standard deviation of 1.6 meV, which is four spacings of the lower half of the modes. The modes have Bose–Einstein statistics, and the structure is frozen at every temperature. Anharmonicity, the long free paths of sound waves, any electrons' heat and a film's interfaces are left out.", "known_error": "It usually reads low, and it failed its check on films. For about 55 bulk oxide glasses at room temperature, it gave a median 0.8 of the measured value, and 0.65 to 1.1 for eight in ten. About a quarter of those were measured as diffusivities, which we multiplied by our own heat capacities. For 19 oxide and nitride films the median was 0.8 too, but that range was 0.5 to 1.6, and it predicted the changes between one laboratory's films no better than assuming none. In–Zn and In–Ga–Zn oxides read 0.45 to 0.75, and no oxide of Hf or Zr could be checked. Other temperatures are nearly unchecked, and the cold values can be much lower still, as Si₃N₄'s was at 100 K.", "at_300_k_w_per_m_k": 1.09, "along_x_y_and_z_at_300_k_w_per_m_k": [1.09, 1.18, 0.989], "by_temperature_w_per_m_k": {"100 K": 0.447, "150 K": 0.683, "200 K": 0.86, "250 K": 0.99, "300 K": 1.09, "400 K": 1.22, "500 K": 1.3, "600 K": 1.34}}, "dielectric_response": {"method": "Perturbation theory in r²SCAN+rVV10 by our DFT code, on a shifted 2×2×2 mesh, with the ions' part from the harmonic modes at Γ. One soft mode can dominate that part in a cell.", "known_error": "These weren't themselves checked against measurements. In 356 oxide cells both constants were a median 2% above those of a method in VASP, whose static constant erred by about 25% against measured oxides. That one was 1.6 to 1.8 times too high for five of nine films with much La or Zr, and only 0.4 to 0.6 of the four highest measured constants, those of Nb₂O₅, SrTa₂O₆, LaLuO₃ and a bismuth borate.", "electronic_dielectric_constant": 2.65, "static_dielectric_constant": 5.74, "mean_born_charges_e": {"Al": 2.7, "N": -2.04, "O": -1.76, "Si": 3.18}}, "run_times": ["r²SCAN+rVV10 relaxation, perturbation theory with a field and Allen–Feldman sums in our DFT code (100 atoms): 445 s on 16 vCPUs (AMD EPYC)."]}